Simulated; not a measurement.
{"formula": "Ag2CuPdBr6", "space_group": "P1", "property": "effective masses", "method": {"name": "r²SCAN+rVV10 without spin–orbit coupling or phonons, as the bare bands' conductivity masses, averaged over each edge's carriers at 300 K", "program": "The DFT code and BoltzTraP2 26.3.1"}, "notes": ["A carrier's mass is the harmonic mean over directions.", "The distance to the next band is the least at one k-point, among the states within 0.1 eV of the edge.", "The moments are held in their order, which a real crystal may have lost at 300 K. Another order, even of nearly the same energy, can halve or double a heavy mass.", "Values are capped at 50 mₑ. A heavier mass is only rough, and the interpolation's noise can make it far too light.", "The remaining notes are on the crystal's structure and ground state.", "r²SCAN binds monovalent Cu in halides too weakly against divalent Cu and the metal, by 0.3 to 0.5 eV for each Cu atom in our tests against measurement. So it makes the real CuCl, CuBr and CuI unstable, and halides with less Cu too stable.", "Without a U, the gap in r²SCAN+rVV10 of a compound with moments on an open d shell can be several times too narrow.", "r²SCAN+rVV10 can choose the wrong magnetic order, or give one to a crystal that really has none."], "caution": "Some of these results are doubtful; see the notes after them.", "structure": {"cell": {"a": 6.43, "b": 6.75, "c": 7.292, "alpha": 86.42, "beta": 68.86, "gamma": 61.61}, "sites": [["Ag", "1a", 0, 0, 0], ["Ag", "1a", 0.3989, 0.392, 0.504], ["Cu", "1a", 0.7945, 0.7185, 0.5194], ["Pd", "1a", 0.2941, 0.2074, 0.0337], ["Br", "1a", 0.023, 0.3846, 0.8395], ["Br", "1a", 0.1664, 0.7269, 0.2984], ["Br", "1a", 0.4321, 0.6859, 0.7288], ["Br", "1a", 0.5523, 0.0324, 0.2386], ["Br", "1a", 0.6929, 0.0441, 0.735], ["Br", "1a", 0.9055, 0.366, 0.3328]], "relaxed_in": "r²SCAN+rVV10", "starting_structure": "a calculated one from the Alexandria database"}, "values": {"electron_mass_mₑ": 9.0, "electron_masses_by_direction_mₑ": {"at 13° from [1−1−1]": 4.9, "at 16° from b": 9.0, "at 21° from [1−11]": "over 50"}, "electron_density_of_states_mass_mₑ": 7.0, "effective_density_of_conduction_states_at_300_K_per_cm3": 4.6e+20, "distance_to_the_next_conduction_band_of_its_spin_eV": 0.58, "hole_mass_mₑ": 4.0, "hole_masses_by_direction_mₑ": {"at 7° from [1−11]": 2.1, "at 18° from [1−1−1]": 5.9, "at 27° from a": 10}, "hole_density_of_states_mass_mₑ": 6.6, "effective_density_of_valence_states_at_300_K_per_cm3": 4.2e+20, "distance_to_the_next_valence_band_of_its_spin_eV": 0.03}, "ground_state": {"method": "r²SCAN+rVV10", "program": "dft", "energy_above_hull_meV_per_atom": 47, "magnetic_order": "antiferromagnetic", "kind_of_order_is_decided_in_this_method": false}, "notes_on_the_results": {"notes": ["Electrons: 4.92 mₑ at 13° from [1−1−1], 8.98 at 16° from b and 57 at 21° from [1−11], with a harmonic mean of 9.03. Their density-of-states mass, with all bands and valleys, is 6.96 mₑ. At the edge's own wavevector, the next band of its spin lies 0.73 eV higher. Among the states within 0.1 eV of the edge, that vertical distance falls to about 0.58 eV.", "The gap of these bands, 0.43 eV, is well under HSE06's, 1.41, but HSE06 can overstate the gaps of such compounds, so either may be the nearer.", "The magnetic cell is twice as large as the crystal's primitive cell. That folds the bands, so the next band can be the same one, brought from another wavevector.", "The remaining notes are on the crystal's structure and ground state.", "The crystal's relaxation moved far from the starting structure.", "The magnetic order is undecided, since the lowest states are too close to rank with confidence.", "The gap depends on the order: in r²SCAN+rVV10 and on the same k-points, another state, with a net moment of 1.0 μB per formula unit, has a gap that is 0.08 eV narrower."], "on_the_method": {"known_error": "We have no test on magnets or on bands as narrow as its electrons' and holes', whose masses depend strongly on the functional, and whose real carriers often hop as small polarons."}}, "run_times": {"this_property": ["r²SCAN+rVV10 single point with band energies, 8 runs (20 atoms, 90 k-points, spin-polarised): from 24 s (bands at 1 k-point) to 5.2 min (bands at 160 k-points) on 16 vCPUs, summing to 23 min.", "BoltzTraP2, band interpolation and Boltzmann transport (20 atoms, 12 bands, 486 irreducible k-points): 8 s on 4 vCPUs (AMD EPYC).", "Together these used 6.3 vCPU-hours."]}}